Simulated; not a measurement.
{"film": "amorphous In–Ga oxide (In:Ga = 2:1)", "defect": "one H in an oxygen vacancy", "series": "Single H atoms in oxygen vacancies in amorphous In–Ga oxide (In:Ga = 2:1), from site to site", "method": "Plane-wave PAW DFT in our DFT code, at the one k-point (¼, ¼, ¼) and at the film's own fixed lattice. r²SCAN found the structures, with the middle of a smooth cutoff at 330 eV in the searches and then at 540 eV. HSE06, DD-PBE0 and HISS are single points at those structures, at 510 eV. DD-PBE0 has 1/ε∞ = 0.259 of exact exchange, by the film's calculated ε∞, and HISS is a double range-separated hybrid. An even number of electrons was relaxed without spin, and then tested for a lower magnetic state in r²SCAN, but in the hybrids only at saddles with a narrow gap. \"HSE06, relaxed\" is no single point, but has each structure converged again in HSE06. At each charge DFT relaxed starting structures about the site, and for a full shell that stayed there a learned potential proposed more. The lowest form at the site was taken, which needn't be the lowest in the cell. Where hops were searched, it then settled, step by step, into any lower minimum that it reaches with its electrons kept, either over less than 0.2 eV or, if that minimum is no hop away, by a way no higher than its lowest hop. Values are for the settled form unless they say otherwise. Only forms with the H on metal were searched, and a hydroxyl beside trapped electrons may lie lower. Further electrons count as the defect's if a metal within 4.2 Å of the H has a good share of them, so their trap may be a new bond beside it. Some starts at −1 moved metals or an O by 1 to 3 Å to make room for one, and how fast such a form arises is unknown. The learned potential followed up only the first round of those starts, and only where that gave a new or lower form. A formation energy has the Fermi level at the conduction edge, counts O from ½O₂ and H from ½H₂ at rest, and has Kumagai and Oba's correction for a charge's images. A level (q/q′) is the Fermi level at which those charges tie. Levels are counted from the same method's conduction edge in the perfect cell, with its atoms at rest, so a negative one is in the gap and a positive one in the band. That edge is at Γ, from a 2×2×2 mesh. Electrons that spread over more than a quarter of the atoms are the band's, and give no value. Atoms' shares and charges, lengths and harmonic wavenumbers are r²SCAN's. A free energy adds the ideal gas and three modes for each atom that comes or goes, and no other change in the film's vibrations or edges. To see whether the glass itself had relaxed, each full shell's form was undone, with any missing O put back in the best of up to 25 holes. A form one hop away wasn't, and may include such a gain. It's the end of one of the lowest few hops, and others may end lower. In, Ga and Zn count as bonded to O within 2.65, 2.35 and 2.5 Å, and to H within 2.45, 2.2 and 2.25. A bond to O is broken or made if it passes that by 0.15 Å on both sides. Coordinates are in Å from the O, the vacant site, the H or the middle of two H.", "film's_making": "The film is modelled by 8 cubic, periodic and stoichiometric cells of 180 atoms, with no surface and no hydrogen of their own. A learned potential cooled each from a melt, at 10 K/ps from 1,900 to 700 K, at no pressure. r²SCAN relaxed the cells to zero pressure, though a cube keeps a shear stress of about 1 GPa, and aged them: it put a vacancy (neutral, and +2) or a proton at each O, or a hydride beside each metal atom, relaxed, undid that and relaxed again, and kept any form that was over 0.04 eV lower with no O–O or metal–metal bond. A wider search can still find lower ones. A sputtered or ALD film isn't made so, and its structure may differ.", "known_errors": "At 34 sites r²SCAN's search was repeated with twice the effort and another seed. Of their 60 forms, 49 kept their energy within 0.05 eV. Seven came out lower, by up to 0.4 eV (about 30% of r²SCAN's gap), and four higher, by up to 0.75. Forms in five compositions were relaxed again in cells eight times as large, in r²SCAN at the lower cutoff and with no new search. Some bare vacancies then gave their electrons to the band, and fell by 0.4 to 1.5 eV (30% of r²SCAN's gap or more), so the small cell can hold forms that a film wouldn't. They were all three neutral ones whose filled level lay within 0.3 eV of the conduction edge, three of 13 from there to 0.7, and seven of nine at +1 within 0.6, but none of 13 deeper forms. With electrons kept at the defect, 39 levels moved by 0.05 eV (root mean square; 4% of that gap), and 81 formation energies by 0.06, but 20 others, in which more than five atoms move over 0.5 Å, by 0.18 (15%). At the same structures, 16 r²SCAN levels differed in VASP by 0.04 eV, and 40 formation energies by 0.07 (root mean squares; 3 and 5% of the gap). From each method's conduction edge, 29 levels lay on average 0.57 eV higher in r²SCAN than in the RPA with G₀W₀'s edge, and 0.40 higher in HSE06 (19 and 14% of G₀W₀'s gap). DD-PBE0's and HISS's differed from the RPA's by 2 and 5% of it (root mean squares), though their gaps are 17% wider. Those tests were made before starts that rearrange the film were added at −1. With about twice the starts, that form's energy then stayed within 0.05 eV at 11 of 16 sites, fell at two, by up to 0.7 eV (about half of r²SCAN's gap), and rose at three, by up to 0.5. In cells eight times as large, 20 forms with two electrons trapped beside one H were relaxed again too. Five of the nine whose filled level lay over r²SCAN's conduction edge or within 0.3 eV of it gave them to the band, but none of 11 deeper ones. With their electrons kept, their levels moved by 0.05 eV (root mean square; 3% of r²SCAN's gap). ", "lab_check": "We found no measured thermodynamic level or formation energy of this defect in an amorphous film, so those and their trends with composition are unchecked. In crystalline ZnO, r²SCAN makes H on an O site a shallow donor, as is observed. Five of hydrogen's harmonic wavenumbers in crystalline ZnO and In₂O₃ were 5.3% from measured ones in r²SCAN (root mean square, with the stretches' anharmonicity taken out), which just misses our bar of 5%. This defect's two were 8% low and 5% high. HSE06's gap of amorphous InGaZnO₄ is 21% under measured ones, and DD-PBE0's and HISS's are 8 to 9% over.", "cell": {"atoms": "In48 Ga24 O108", "side_Å": 13.28, "film's_density_g/cm³": 6.44}, "site": "cell 6, site 78 (In4), an O that was chosen at random, apart from its cell's others", "that_O_in_the_perfect_film": {"its_metals_(and_how_many_O_each_has)": "In at 2.16 Å (6 O), In at 2.17 Å (6 O), In at 2.25 Å (5 O), In at 2.30 Å (6 O)", "Bader_charge_e": -1.3, "electron's_potential_energy_over_the_mean_at_O_eV": 0.22, "atoms_within_3.5_Å_xyz": "O 0.00 0.00 0.00; In -1.36 1.67 -0.15; In -1.12 -0.95 1.60; In 1.07 -1.82 -0.79; In 1.79 1.34 -0.53; O 0.31 -2.45 1.14; O 0.00 2.25 -1.63; O 2.33 -0.36 -1.57; O -2.41 0.85 1.60; O 2.63 0.58 1.36; O 0.11 0.43 3.04; O -3.01 0.83 -1.23"}, "cell's_gap_eV": {"r²SCAN": 1.55, "HSE06": 2.56, "DD-PBE0": 3.34, "HISS": 3.52, "HSE06, relaxed": 2.62}, "calculated_static_permittivity_in_the_correction": 14.8, "charges": [{"charge": "+1", "starting_structures": "26", "hydrogen_is": "H on metal", "hydrogen": [{"nearest_O_Å": 2.588, "its_metals": "In at 1.95 Å (5 O), In at 1.97 Å (5 O)", "Bader_charge_e": -0.49}], "from_the_chosen_site_Å": 0.36, "film's_change": {"furthest_move": "In by 0.28 Å"}, "atoms_within_3.5_Å_xyz": "H 0.00 0.00 0.00; In -0.85 -0.95 1.47; In -0.99 1.69 -0.22; O 0.69 -2.33 0.90; O 0.49 2.05 -1.64; O -2.10 0.86 1.51; In 1.51 -2.06 -1.03; In 2.38 1.42 -0.71; O 0.45 0.44 2.87; O -2.62 0.82 -1.33; O 2.49 -0.39 -1.72; O 2.93 0.54 1.17; O -2.39 -2.21 0.85; O -0.23 3.18 1.26; O -1.62 -2.01 -2.27", "H's_wavenumbers_cm⁻¹": [1284, 1038, 517], "formation_energy_eV": {"r²SCAN": 2.94, "HSE06": 2.86, "DD-PBE0": 3.21, "HISS": 3.46, "HSE06, relaxed": 2.88}, "of_which_the_images'_correction_in_r²SCAN_eV": 0.09, "a_lower_form_one_hop_away": {"hop": "from H on metal to a hydroxyl", "barrier_in_r²SCAN_eV": 1.62, "formation_energy_eV": {"r²SCAN": 2.88, "HSE06": 2.76, "DD-PBE0": 3.14, "HISS": 3.57, "HSE06, relaxed": 2.77}}, "to_add_for_a_free_energy_eV": {"for its H, against 0.05 bar of H₂": {"100 °C": 0.29, "250 °C": 0.41}, "note": "Those two gases can't be in equilibrium together. In H₂, water sets a far lower potential for O, which wasn't calculated."}}, {"charge": "0", "starting_structures": "4, of which 4 gave electrons to the conduction band", "no_form": "r²SCAN found none here, and the hybrids weren't tried."}, {"charge": "−1", "starting_structures": "115, of which 98 gave electrons to the conduction band", "hydrogen_is": "H on metal", "hydrogen": [{"nearest_O_Å": 2.661, "its_metals": "In at 1.92 Å (5 O), In at 1.93 Å (5 O)", "Bader_charge_e": -0.48}], "trapped_electrons": {"of_the_highest_filled_level": "In with 3 O has 25% (and gains 0.77 e), In with 4 O has 11% (and gains 0.34 e)", "closest_of_those_metals": "In–In at 2.94 Å, against 3.78 in the perfect film"}, "from_the_chosen_site_Å": 0.37, "film's_change": {"furthest_move": "O by 1.92 Å", "move_over_0.5_Å": "4 O and 2 In", "bonds_broken": "5 In–O and 1 Ga–O", "bonds_made": "2 In–O and 1 Ga–O"}, "atoms_within_3.5_Å_xyz": "H 0.00 0.00 0.00; In -0.94 1.65 -0.32; In -0.84 -1.02 1.40; O 0.70 -2.41 0.89; O -2.13 0.81 1.41; O 0.54 2.01 -1.75; O 0.38 0.37 2.83; In 2.43 1.33 -0.85; In 1.41 -2.31 -1.24; O -2.55 0.77 -1.49; O 2.43 -0.52 -1.81; O 2.92 0.52 1.11; O -0.31 3.14 1.19; O -2.42 -2.24 0.77", "H's_wavenumbers_cm⁻¹": [1347, 1096, 517], "trapped_electrons'_Kohn–Sham_level_eV": {"r²SCAN": -0.14, "HSE06": -0.65, "DD-PBE0": -1.36, "HISS": -1.12, "HSE06, relaxed": -0.86}, "formation_energy_eV": {"r²SCAN": 5.53, "HSE06": 5.19, "DD-PBE0": 4.89, "HISS": 5.35, "HSE06, relaxed": 5.12}, "of_which_the_images'_correction_in_r²SCAN_eV": 0.04, "to_add_for_a_free_energy_eV": {"note": "Those two gases can't be in equilibrium together. In H₂, water sets a far lower potential for O, which wasn't calculated."}}], "level_(+1/−1)_from_the_conduction_edge_eV": {"r²SCAN": 1.3, "HSE06": 1.17, "DD-PBE0": 0.84, "HISS": 0.95, "HSE06, relaxed": 1.12}, "that_level_with_the_lower_forms_one_hop_away_eV": {"r²SCAN": 1.33, "HSE06": 1.22, "DD-PBE0": 0.87, "HISS": 0.89, "HSE06, relaxed": 1.18}, "stable_charge_at_the_conduction_edge,_before_any_hop": {"r²SCAN": "+1", "HSE06": "+1", "DD-PBE0": "+1", "HISS": "+1", "HSE06, relaxed": "+1"}, "those_methods_agree_on_it": true, "notes": ["At charge −1, in r²SCAN, the highest filled level lies over the conduction edge or within 0.3 eV of it, so in a larger cell the band may take its electrons."], "note_on_the_runs": "A run of rough relaxations has up to four, with the time of all and the steps of the longest.", "run_times": ["rough r²SCAN relaxations of a search, in our DFT code, 14 runs (180 atoms): 60 to 487 s each on 8 vCPUs (AMD EPYC).", "relaxations with a learned potential, and not DFT, 2 runs (180 atoms): 7 to 8 s each on one shared H100.", "rough r²SCAN relaxations of a search, in our DFT code, 40 runs (180 atoms): 186 to 4,651 s each on 4 vCPUs (AMD EPYC, AMD EPYC 9755, Intel Xeon).", "r²SCAN relaxation and single point, in our DFT code, 4 runs (180 atoms): 166 to 349 s each on 8 vCPUs (AMD EPYC, AMD EPYC 9755).", "single points in HSE06, DD-PBE0, HISS, with the search for lower states, in our DFT code, 2 runs (180 atoms): 44 to 65 s each on one H100.", "HSE06 relaxation and single point, in our DFT code, 2 runs (180 atoms): 24 to 32 s each on one H100.", "single points in HSE06, DD-PBE0, HISS, with the search for lower states, in our DFT code, 2 runs (180 atoms): 38 s each on one H200.", "HSE06 relaxation and single point, in our DFT code, 2 runs (180 atoms): 20 to 21 s each on one H200.", "r²SCAN force constants by finite differences, in our DFT code, 3 runs (180 atoms): 280 to 373 s each on 8 vCPUs (AMD EPYC, Intel Xeon).", "the molecule O₂ in each method, in our DFT code (2 atoms): 82 s on one H200.", "the molecule H₂ in each method, in our DFT code (2 atoms): 61 s on one H200.", "single points in r²SCAN, HSE06, DD-PBE0, HISS, with the search for lower states, in our DFT code (180 atoms): 132 s on one H200.", "single points in HSE06, with the search for lower states, in our DFT code (180 atoms): 38 s on one H200."]}